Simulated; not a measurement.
{"formula": "Hf5RuRh4", "space_group": "P4/mmm", "property": "orbital make-up of the electronic states", "method": {"name": "r²SCAN, with Löwdin's projections of the states", "program": "our DFT code", "known_error": "In our tests on 61 crystals, our DFT code and VASP agreed within 0.05 eV on a centre and 1 point on a share nine times in ten, but another choice of orbitals often changes a share by 10 to 60% of itself, and typically moves a centre by 0.1 eV, or by 0.3 for an early metal's d and 0.7 for a metal's p."}, "notes": ["Our DFT code projects the states on free atoms' orbitals, made orthogonal by Löwdin's method, and our own script averages over energy, so counts and shares are approximate.", "A shell's centre is the mean energy of the middle 80% of its filled states, over all its element's atoms, and its marks are the means around their 10% and 90% points. Its count includes its share of the bonds, so a formally empty shell has one too.", "Energies are from the Fermi level, and states are counted down to −12 eV, or −17 for Hf 5d. A shell may have gaps between its marks, so its centre is a mean and needn't be a level. Weight in a distant band can pull a mark far out, and the centre too.", "Densities of states are of both spins, and are converged to about 5%, except beside narrow peaks and in dips. Those at the Fermi level are averaged over about 0.1 eV, so beside a steep edge they take in its tail.", "The rest of the states lies in shells that aren't named, such as most elements' outer s, or in no orbital, as between the atoms. Most metals' empty p shells aren't projected on, so their neighbours' counts and shares take in part of that weight.", "These states are calculated without spin–orbit coupling, which would split Hf 5d."], "values": {"filled_shells": {"Hf 5d": {"electrons_per_atom": 2.8, "centre_eV": -3.31, "lower_mark_eV": -5.1, "upper_mark_eV": -0.7}, "Ru 4d": {"electrons_per_atom": 7.4, "centre_eV": -3.08, "lower_mark_eV": -4.7, "upper_mark_eV": -1.8}, "Rh 4d": {"electrons_per_atom": 8.3, "centre_eV": -3.44, "lower_mark_eV": -4.9, "upper_mark_eV": -1.7}}, "states_at_the_fermi_level_per_eV_per_atom": 0.78, "mean_states_per_eV_per_atom_in_ranges_from_the_fermi_level": {"−1.5 to 0 eV": 0.4, "−0.3 to 0 eV": 0.8, "0 to 0.3 eV": 0.75, "0 to 1.5 eV": 1.05}, "shares_at_the_fermi_level_percent": {"Hf 5d": 42, "Rh 4d": 38, "Ru 4d": 4, "the rest": 16}, "states_at_the_fermi_level_per_eV_per_atom_of_its_element": {"Hf 5d": 0.66, "Ru 4d": 0.32, "Rh 4d": 0.74}}, "structure": {"cell": {"a": 3.23, "c": 16.432}, "sites": [["Hf", "1a", 0, 0, 0], ["Hf", "2g", 0, 0, 0.2009], ["Hf", "2g", 0, 0, 0.4013], ["Ru", "1d", 0.5, 0.5, 0.5], ["Rh", "2h", 0.5, 0.5, 0.1016], ["Rh", "2h", 0.5, 0.5, 0.3018]], "relaxed_in": "r²SCAN", "starting_structure": "a calculated one from the Alexandria database"}, "ground_state": {"method": "r²SCAN", "program": "our DFT code", "energy_above_hull_meV_per_atom": 58, "magnetic_order": "none"}, "notes_on_the_results": {"notes": ["Within 1.5 eV of the Fermi level the density of states, per eV and atom and averaged over about 0.1 eV, is highest (1.30) at the upper end of that range. Within 1.5 eV of the Fermi level it is lowest (0.20) at −0.85 eV."]}, "run_times": {"this_property": ["Our DFT code, r²SCAN single point with density of states (10 atoms, 363 k-points, 1,600-point k-mesh for the density of states): 15 s on 16 vCPUs (AMD EPYC)."]}}